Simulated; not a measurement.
{"formula": "CdZn3O4", "space_group": "Pmn2_1", "property": "Raman spectrum", "method": {"name": "harmonic modes at Γ, from force constants, Born charges and Raman tensors by perturbation theory in r²SCAN, with Placzek's formula for a powder's areas at 532 nm and 300 K, off resonance", "program": "The DFT code, with our own scripts for the modes, their symmetries and their areas", "known_error": "In our tests on 40 insulators, half of 110 measured Raman lines were met within 1.4%, and nine in ten within 7%; the line of largest area was the one that is measured strongest in 8 of 10 crystals (whose spectra we took from memory), and no efficiency was set against a measured one."}, "notes": ["Strongest means of largest area. Widths aren't calculated, and a narrow line may stand taller.", "Only a few kinds of bond are examined in naming a mode's motion, so it may also stretch others.", "The remaining notes are on the crystal's structure and ground state.", "The gap of an oxide of Zn, Cd, In or tetravalent Sn in r²SCAN is often half the real one."], "caution": "Some of these results are doubtful; see the notes after them.", "values": {"lines_allowed_by_symmetry": 45, "strongest_line_cm-1": 436, "strongest_line_percent_of_area": 24, "strongest_line_efficiency_1e-9_per_cm_per_sr": 240, "total_efficiency_1e-9_per_cm_per_sr": 980, "lines": [{"frequency_cm-1": 67, "symmetry": "A2", "area_percent_of_strongest": 20, "kinetic_energy_and_motion": "Cd 65%, Zn 24%"}, {"frequency_cm-1": 74, "symmetry": "A1", "area_percent_of_strongest": 28, "kinetic_energy_and_motion": "Cd 61%, Zn 29%"}, {"frequency_cm-1": 85, "symmetry": "A2", "area_percent_of_strongest": 9, "kinetic_energy_and_motion": "Zn 84%"}, {"frequency_cm-1": 89, "symmetry": "B2", "area_percent_of_strongest": "<1", "kinetic_energy_and_motion": "Cd 83%"}, {"frequency_cm-1": 102, "symmetry": "B1", "area_percent_of_strongest": "<1", "kinetic_energy_and_motion": "Zn 47%, Cd 42%"}, {"frequency_cm-1": 112, "symmetry": "A1", "area_percent_of_strongest": 1, "kinetic_energy_and_motion": "Zn 71%, Cd 18%"}, {"frequency_cm-1": 113, "symmetry": "B2", "area_percent_of_strongest": 1, "kinetic_energy_and_motion": "Zn 71%, Cd 18%"}, {"frequency_cm-1": 118, "symmetry": "A2", "area_percent_of_strongest": 1, "kinetic_energy_and_motion": "Zn 88%"}, {"frequency_cm-1": 124, "symmetry": "B1", "area_percent_of_strongest": 1, "kinetic_energy_and_motion": "Zn 86%"}, {"frequency_cm-1": 128, "symmetry": "A1", "area_percent_of_strongest": 4, "kinetic_energy_and_motion": "Cd 62%, Zn 32%"}, {"frequency_cm-1": 140, "symmetry": "B2", "area_percent_of_strongest": "<1", "kinetic_energy_and_motion": "Zn 54%, Cd 39%"}, {"frequency_cm-1": 154, "symmetry": "A2", "area_percent_of_strongest": "<1", "kinetic_energy_and_motion": "Zn 86%"}, {"frequency_cm-1": 158, "symmetry": "B1", "area_percent_of_strongest": "<1", "kinetic_energy_and_motion": "Zn 89%"}, {"frequency_cm-1": 161, "symmetry": "A1", "area_percent_of_strongest": "<1", "kinetic_energy_and_motion": "Zn 90%"}, {"frequency_cm-1": 200, "symmetry": "A2", "area_percent_of_strongest": 1, "kinetic_energy_and_motion": "Zn 75%, Cd 19%"}, {"frequency_cm-1": 207, "symmetry": "B2", "area_percent_of_strongest": "<1", "kinetic_energy_and_motion": "Zn 90%"}, {"frequency_cm-1": 216, "symmetry": "B2", "area_percent_of_strongest": "<1", "kinetic_energy_and_motion": "Zn 87%"}, {"frequency_cm-1": 225, "symmetry": "A1", "area_percent_of_strongest": "<1", "kinetic_energy_and_motion": "Zn 94%"}, {"frequency_cm-1": 229, "symmetry": "B1", "area_percent_of_strongest": "<1", "kinetic_energy_and_motion": "Zn 84%"}, {"frequency_cm-1": 240, "symmetry": "A1", "area_percent_of_strongest": 6, "kinetic_energy_and_motion": "Zn 88%"}, {"frequency_cm-1": 248, "symmetry": "B2", "area_percent_of_strongest": "<1", "kinetic_energy_and_motion": "Zn 90%"}, {"frequency_cm-1": 350, "symmetry": "A1", "area_percent_of_strongest": 9, "kinetic_energy_and_motion": "O 85%"}, {"frequency_cm-1": 371, "symmetry": "B2", "area_percent_of_strongest": "<1", "kinetic_energy_and_motion": "O 92%"}, {"frequency_cm-1": 378, "symmetry": "B1", "area_percent_of_strongest": 2, "kinetic_energy_and_motion": "O 82%, Zn 15%; stretches Zn–O"}, {"frequency_cm-1": 380, "symmetry": "B2", "area_percent_of_strongest": 2, "kinetic_energy_and_motion": "O 84%; stretches Zn–O"}, {"frequency_cm-1": 397, "symmetry": "A2", "area_percent_of_strongest": "<1", "kinetic_energy_and_motion": "O 89%"}, {"frequency_cm-1": 403, "symmetry": "A1", "area_percent_of_strongest": 4, "kinetic_energy_and_motion": "O 89%"}, {"frequency_cm-1": 409, "symmetry": "A2", "area_percent_of_strongest": "<1", "kinetic_energy_and_motion": "O 86%; stretches Zn–O"}, {"frequency_cm-1": 426, "symmetry": "B2", "area_percent_of_strongest": 10, "kinetic_energy_and_motion": "O 89%; stretches Zn–O"}, {"frequency_cm-1": 433, "symmetry": "B1", "area_percent_of_strongest": 25, "kinetic_energy_and_motion": "O 89%; stretches Zn–O"}, {"frequency_cm-1": 436, "symmetry": "A1", "area_percent_of_strongest": 100, "kinetic_energy_and_motion": "O 94%; stretches Zn–O"}, {"frequency_cm-1": 443, "symmetry": "A1", "area_percent_of_strongest": 35, "kinetic_energy_and_motion": "O 90%; stretches Zn–O"}, {"frequency_cm-1": 450, "symmetry": "A2", "area_percent_of_strongest": "<1", "kinetic_energy_and_motion": "O 88%; stretches Zn–O"}, {"frequency_cm-1": 451, "symmetry": "B1", "area_percent_of_strongest": 3, "kinetic_energy_and_motion": "O 91%; stretches Zn–O"}, {"frequency_cm-1": 466, "symmetry": "B2", "area_percent_of_strongest": 1, "kinetic_energy_and_motion": "O 93%; stretches Zn–O"}, {"frequency_cm-1": 488, "symmetry": "A2", "area_percent_of_strongest": "<1", "kinetic_energy_and_motion": "O 92%; stretches Zn–O"}, {"frequency_cm-1": 488, "symmetry": "A1", "area_percent_of_strongest": 62, "kinetic_energy_and_motion": "O 94%; stretches Zn–O"}, {"frequency_cm-1": 496, "symmetry": "B1", "area_percent_of_strongest": 11, "kinetic_energy_and_motion": "O 93%; stretches Zn–O"}, {"frequency_cm-1": 501, "symmetry": "A1", "area_percent_of_strongest": 59, "kinetic_energy_and_motion": "O 96%; stretches Zn–O"}, {"frequency_cm-1": 508, "symmetry": "B2", "area_percent_of_strongest": 1, "kinetic_energy_and_motion": "O 96%; stretches Zn–O"}, {"frequency_cm-1": 513, "symmetry": "B1", "area_percent_of_strongest": "<1", "kinetic_energy_and_motion": "O 100%; stretches Zn–O"}, {"frequency_cm-1": 520, "symmetry": "A2", "area_percent_of_strongest": 2, "kinetic_energy_and_motion": "O 95%; stretches Zn–O"}, {"frequency_cm-1": 532, "symmetry": "B2", "area_percent_of_strongest": 3, "kinetic_energy_and_motion": "O 96%; stretches Zn–O"}, {"frequency_cm-1": 537, "symmetry": "A1", "area_percent_of_strongest": 7, "kinetic_energy_and_motion": "O 99%; stretches Zn–O"}, {"frequency_cm-1": 546, "symmetry": "B2", "area_percent_of_strongest": "<1", "kinetic_energy_and_motion": "O 96%; stretches Zn–O"}], "optical_modes_by_where_symmetry_allows_them": {"Raman": "10A2", "Raman and infrared": "13A1 + 9B1 + 13B2"}, "mean_electronic_permittivity": 4.99}, "structure": {"cell": {"a": 6.657, "b": 5.757, "c": 5.338}, "sites": [["Cd", "2a", 0, 0.1637, 0], ["Zn", "2a", 0, 0.8226, 0.4986], ["Zn", "4b", 0.2486, 0.3361, 0.5005], ["O", "2a", 0, 0.1585, 0.583], ["O", "2a", 0, 0.8025, 0.129], ["O", "4b", 0.2325, 0.6545, 0.6319]], "relaxed_in": "r²SCAN", "starting_structure": "a calculated one from the Alexandria database"}, "ground_state": {"method": "r²SCAN", "program": "dft", "energy_above_hull_meV_per_atom": 25, "magnetic_order": "none"}, "notes_on_the_results": {"notes": ["In the vibration at 436 cm⁻¹, with the largest move of an atom taken as 0.1 Å, the first-order changes of length include −0.02 to +0.08 Å for Zn–O (1.96 to 1.99 Å long, and changing most at 1.98) and −0.10 to −0.04 Å for Cd–O (2.18 to 2.23 Å long, and changing most at 2.23).", "For the three strongest lines, the sites with at least 15% of the kinetic energy are: O3 (38%), O1 (35%) and O2 (20%) in the A1 line at 436 cm⁻¹; O3 (48%) and O2 (44%) in the A1 line at 488 cm⁻¹; O3 (70%) and O2 (21%) in the A1 line at 501 cm⁻¹. An element's sites are numbered in the structure's order.", "With a least direct gap of only 0.79 eV in r²SCAN, the Raman strengths are rough, and in our test a gap of 1.2 eV gave ZnO the wrong strongest line. They grow fast as a gap narrows, so any error in the gap shows in them, and a laser of 2.33 eV that is near the real gap, or above it, gives other strengths, by resonance.", "Polar modes are given at their transverse frequencies, with only the Raman area that is scattered within about 15 cm⁻¹ of those. Their longitudinal and oblique waves scatter at other frequencies, up to 553 cm⁻¹, and are left out of the lines, the total and the shares.", "A separate calculation of its harmonic spectrum, by frozen waves, found no imaginary mode at its own wavevectors.", "The remaining notes are on the crystal's structure and ground state.", "Learned potentials relaxed some other structures of this formula and put them higher, and DFT didn't calculate them, so one may still be lower."]}, "run_times": {"this_property": ["r²SCAN DFPT Γ-point phonons, permittivity and Born charges with their ground state (16 atoms, 200 k-points, 990-point k-mesh for the density and further k-points of its own for the field's response): 4.9 min on 16 vCPUs (AMD EPYC).", "r²SCAN DFPT Raman tensors and χ⁽²⁾ with their ground state (16 atoms, 80 k-points, 1,320-point k-mesh for the density and further k-points of its own for the field's response): 52 min on 16 vCPUs (AMD EPYC).", "Together these used 15 vCPU-hours."]}}